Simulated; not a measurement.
{"formula": "Ba2PdAg", "space_group": "P4/mmm", "property": "optical response and colour of a metal", "method": {"name": "r²SCAN", "program": "dft", "known_error": "In our tests on 21 metals, its reflectance near 633 nm missed the measured one by 4 percentage points in the median, but by 19 to 28 in copper, TiN and AuAl₂, and in an earlier test by 38 in VN."}, "notes": ["The spectrum is that of independent particles, without local fields or spin–orbit coupling. The free electrons' damping isn't calculated, but taken as 0.1 eV. The transitions between bands are smeared by 0.1 eV, and their lifetimes, which would smooth peaks and dips, are left out.", "A reflectance is a flat surface's at normal incidence, and the colour is that of its mirror reflection in daylight. They and ε are means over polarisations. The film is free-standing and has that mean ε, and the sunlight is AM1.5G. The sphere is far smaller than the wavelength, and a value for a range is a mean over photon energy.", "r²SCAN puts the filled d bands of Ag too high, so any transitions from them begin too low, in a true metal by some tenths of an eV.", "The lowest plasmon is taken as the first energy at which ε₁ rises through zero with an ε₂ under 2, or under 5 if that zero is sharp. The strongest peak of energy loss can lie far higher."], "caution": "The crystal's structure or ground state is in some doubt; see the notes after the results.", "values": {"unscreened_plasma_energy_of_free_electrons_eV": 3.98, "least_unscreened_plasma_energy_over_polarisations_eV": 3.81, "polarisation_of_plasmon_and_onset": "none, as they are those of the mean ε", "lowest_plasmon_eV": 1.13, "interband_onset_eV": null, "width_of_clear_window_above_plasmon_eV": 0.0, "reflectance_percent": {"450 nm": 50, "550 nm": 47, "633 nm": 47, "650 nm": 48}, "permittivity_at_633_nm": {"ε1": 5.2, "ε2": 17}, "interband_ε2": {"0.5 eV": 20, "0.75 eV": 4.0, "1 eV": 1.3, "1.25 eV": 2.1, "1.5 eV": 5.6, "2 eV": 17, "3 eV": 11, "5 eV": 4.9}, "colour_CIELAB": {"L*": 75, "a*": 0, "b*": -2, "C*": 2}, "sunlight_absorbed_by_an_opaque_piece_percent": 52, "daylight_through_a_10_nm_film_percent": 27, "width_of_hyperbolic_range_eV": 0.0, "absorption_of_a_small_sphere_in_water_um2_per_um3": {"400 to 700 nm": 17, "700 to 1350 nm": 9.9}, "mean_interband_ε2_from_800_to_2500_nm": 4.4}, "structure": {"cell": {"a": 3.953, "c": 7.98}, "sites": [["Ba", "2g", 0, 0, 0.2326], ["Pd", "1c", 0.5, 0.5, 0], ["Ag", "1d", 0.5, 0.5, 0.5]], "relaxed_in": "r²SCAN", "starting_structure": "a calculated one from the Alexandria database"}, "ground_state": {"method": "r²SCAN", "program": "dft", "energy_above_hull_meV_per_atom": 35, "magnetic_order": "none"}, "notes_on_the_results": {"notes": ["The free electrons' plasma energy is 3.98 eV (4.1 across c and 3.8 along c). With the transitions between bands, the lowest plasmon lies at 1.13 eV, where the mean ε₁ rises through zero and ε₂, with the free electrons' part, is 2.3. With such a loss a zero counts only if its width is under a fifth of its energy, and this one's width is 0.11 eV, which depends on the assumed damping. By axis, the lowest plasmons are: 1.13 eV across c and 1.12 eV along c.", "Up to 8 eV, the mean ε₂ of the transitions between bands has local peaks of 18 at 1.9 eV and 5.5 at 5.4 eV. It is already over 1 at 0.3 eV, the lowest energy that is looked at, so no onset is given. It is over 1 at the plasmon, so no clear window, in which it would stay under 1, opens there.", "Between 0.5 and 5 eV, a small sphere of it in water absorbs with its most prominent peak at 1.04 eV, where its cross-section for each volume is 43 μm² per μm³ and ε is −3.1 + 1.9i for the polarisation that absorbs most. By 5 eV that cross-section has risen further, to 64. The sphere's plasmon needs ε₁ near −3.5 and a small ε₂.", "From 4.97 eV to 5.28 eV, ε₁ is negative for one polarisation and positive for another, and that is the widest of several such stretches. But to count as hyperbolic it has to be larger in size than ε₂ in both, and no such range is 0.05 eV wide. Within that stretch it comes nearest at 5.08 eV, where ε is −0.24 + 5.0i across c and 1.6 + 5.2i along c.", "The remaining notes are on the crystal's structure and ground state.", "Another structure of this formula, one from OQMD in space group P2_1/m, lies 33 meV per atom below the crystal."]}, "run_times": {"this_property": ["r²SCAN single point with independent-particle optics (4 atoms, 486 k-points, 80 bands, k·p interpolation between the k-points): 57 s on 4 vCPUs (Intel Xeon)."]}}